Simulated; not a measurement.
{"formula": "Cs2NaBiCl6", "space_group": "Fm-3m", "property": "relaxed structure and ground state", "method": {"name": "r²SCAN", "program": "ABINIT 10.8.3", "in_general": "The crystal is relaxed with density functional theory in ABINIT, a plane-wave PAW code, using r²SCAN, a meta-GGA functional, with spin. DFT starts from a learned potential's guess (PET-MAD or PET-OMat) where that lies near the starting structure, and from the starting structure too where the guess goes far. A few collinear magnetic orders are tried wherever a moment survives, and the relaxation keeps the starting symmetry unless such an order lowers it. All this is at 0 K, for perfectly ordered crystals, without zero-point energy, spin–orbit coupling, a Hubbard U or long-range dispersion forces. ABINIT's PAW files are the JTH set, which was made with PBE.", "caveats": ["Spin–orbit coupling, which is left out, may narrow this gap. In our tests on 266 insulators with bismuth, pooled over methods from PBE and r²SCAN to hybrids and G₀W₀, it took 0.45 eV off the gap in the median, and up to 1.7."]}, "values": {"volume_Å3_per_atom": 32.32, "density_g_per_cm3": 3.65, "formation_energy_eV_per_atom": -1.87, "band_gap_eV": 4.19, "least_direct_gap_eV": 4.35, "magnetic_order": "none"}, "structure": {"cell": {"a": 10.894}, "sites": [["Cs", "8c", 0.25, 0.25, 0.25], ["Na", "4a", 0, 0, 0], ["Bi", "4b", 0.5, 0.5, 0.5], ["Cl", "24e", 0.2516, 0, 0]], "relaxed_in": "r²SCAN", "starting_structure": "a measured one from the Crystallography Open Database", "before_relaxation": {"space_group": "Fm-3m", "cell": {"a": 10.843}, "sites": [["Cs", "8c", 0.25, 0.25, 0.25], ["Na", "4a", 0, 0, 0], ["Bi", "4b", 0.5, 0.5, 0.5], ["Cl", "24e", 0.2523, 0, 0]]}}, "measured": ["Measured at 298 K: a = 10.843 Å (Majher et al., Chemistry of Materials, 2019; COD 4002957). The relaxed volume is 1.4% larger. In the measured cell, the relaxed fractional coordinates put every atom within 0.01 Å of its measured place."], "notes_on_the_results": {"notes": ["Relaxed Cs₂NaBiCl₆: space group Fm-3m, 10 atoms in the primitive cell, 32.32 Å³ per atom, 3.65 g/cm³", "Neighbours: Cs has 12 Cl at 3.85 Å [CsCl₁₂ cuboctahedron]. Na has 6 Cl at 2.74 Å [NaCl₆ octahedron]. Bi has 6 Cl at 2.71 Å [BiCl₆ octahedron]. Cl has 1 Bi at 2.71 Å, 1 Na at 2.74 Å and 4 Cs at 3.85 Å.", "Formation energy: −1.870 eV per atom, from bcc Cs (space group Im-3m), bcc Na (space group Im-3m), rhombohedral Bi (space group R-3m) and Cl₂ molecules.", "Magnetism: no moments survive from a start with parallel spins.", "Band gap (r²SCAN): 4.19 eV, indirect, from W to L. The least direct gap is 4.35 eV, at L. Spin–orbit coupling, which is left out, may narrow this gap. In our tests on 266 insulators with bismuth, pooled over methods from PBE and r²SCAN to hybrids and G₀W₀, it took 0.45 eV off the gap in the median, and up to 1.7."]}, "run_times": {"this_calculation": ["ABINIT, r²SCAN single point, 2 runs (10 atoms): 82 s (16 k-points, spin-polarised, light settings) and 2.1 min (4×4×4 k-mesh) on 16 vCPUs (Intel Xeon).", "The learned potential PET-OMat, finite-difference Hessian to precondition DFT's relaxation (10 atoms): 6 s on 4 vCPUs (Intel Xeon).", "ABINIT, r²SCAN relaxation (10 atoms, 16 k-points, 3 steps): 3.8 min on 16 vCPUs (Intel Xeon).", "ABINIT, r²SCAN single point with band energies (10 atoms, 3×3×3 k-mesh, bands at 33 k-points): 3.1 min on 16 vCPUs (Intel Xeon).", "Together these used 2.8 vCPU-hours."]}}